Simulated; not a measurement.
{"formula": "SrBiO(BO3)", "space_group": "C2/m", "property": "refractive index and optical absorption", "method": {"name": "r²SCAN by independent particles, moved to HSE06's gap, without excitons, local fields, phonons or spin–orbit coupling", "program": "dft", "known_error": "In our tests on 54 crystals with direct gaps over 1.2 eV, it missed the refractive index measured below the gap by 3% on average, while Abbe numbers were about a quarter too high, and absorption near the edge was often only half the measured."}, "notes": ["Local fields, which are strong in a molecule or a molecular ion, would lower the index most along its bonds, and can halve the birefringence. If p, d or f levels of Bi form a band edge, spin–orbit coupling mixes them, which can brighten a weak or forbidden transition, though not one that parity forbids, and can shrink the spread between polarisations.", "The onsets share the error of HSE06's gap. In our tests on 150 semiconductors to which it gave 1 to 4 eV, HSE06 missed the measured gap by 0.3 eV on average, and was up to about 1 eV too narrow in ionic ones.", "Coordinates of k are in the reciprocal axes of the conventional cell.", "The remaining notes are on the crystal's structure and ground state.", "With spin–orbit coupling a gap in r²SCAN is usually too narrow, so it needn't be nearer the real one than the gap without."], "caution": "Some of these results are doubtful; see the notes after them.", "values": {"refractive_index_at_long_wavelengths": 2.0, "electronic_permittivity": 3.99, "refractive_index_at_589_nm": 2.05, "refractive_index_at_589_nm_by_polarisation": {"nearly perpendicular to the bc plane": 1.99, "at 5° from c": 2.07, "along b": 2.09}, "birefringence_at_long_wavelengths": 0.089, "birefringence_at_589_nm": 0.1, "abbe_number": 26, "onset_of_direct_absorption_at_1_per_μm_eV": 4.46, "onset_above_band_gap_eV": 0.47, "onset_of_direct_absorption_at_10_per_μm_eV": 4.8, "direct_absorption_at_589_nm_per_μm": 0, "efficiency_of_an_ideal_solar_cell_0.5_μm_thick_by_direct_absorption_percent": 0.0}, "structure": {"cell": {"a": 12.425, "b": 5.104, "c": 6.353, "beta": 102.28}, "sites": [["Sr", "4i", 0.1778, 0, 0.213], ["Bi", "4i", 0.4547, 0, 0.2378], ["B", "4i", 0.1146, 0, 0.6701], ["O", "4i", 0.0452, 0, 0.8139], ["O", "4i", 0.3381, 0, 0.9602], ["O", "8j", 0.1454, 0.234, 0.5947]], "relaxed_in": "r²SCAN", "starting_structure": "a calculated one from the Open Quantum Materials Database"}, "ground_state": {"method": "r²SCAN", "program": "dft", "energy_above_hull_meV_per_atom": 51, "magnetic_order": "none"}, "notes_on_the_results": {"notes": ["Every transition is moved up by 0.73 eV, which makes the least direct gap 4.44 eV, as in HSE06. The band gap in HSE06 is 3.99 eV, and without phonons nothing is absorbed between the two.", "The transition across r²SCAN's least direct gap, at a point near k = (1, 0.13, 0), is weak: its Kane energy 2|p|²/m is 0.16 eV, as a mean over polarisations. The first transition at that point whose mean Kane energy is 1 eV or more lies 0.49 eV higher.", "Some polarisation reaches 1 per μm at 4.45 eV, and at 4.82 eV all of them do, a spread of 0.38 eV. The first polarisation lies at 26° from c and the last at 3° from a, 73° apart.", "Up to 11 eV, the mean ε₂, smoothed by 0.1 eV, has peaks of 5.6 at 6.5 eV and 3.7 at 10.2 eV.", "Spin–orbit coupling, which is left out, narrows the least direct gap by 0.14 eV, and may move the onsets by as much.", "The remaining notes are on the crystal's structure and ground state.", "The crystal lies 51 meV per atom above another structure of this formula, one built by analogy with a form of PbBiBO₄, in space group P2_1/c.", "Without spin–orbit coupling, a wide gap in r²SCAN of an oxide of Bi is typically within about 10% of the measured edge of absorption."]}, "run_times": {"this_property": ["HSE06 single point with band energies (14 atoms, 30 k-points, bands at 5 k-points): 13 s on 16 vCPUs (AMD EPYC).", "r²SCAN single point with independent-particle optics (14 atoms, 100 k-points, 105 bands, k·p interpolation between the k-points): 62 s on 4 vCPUs (AMD EPYC).", "r²SCAN single point with independent-particle optics (14 atoms, 100 k-points, 1 k-point for the optics, 35 empty bands): 19 s on 4 vCPUs (AMD EPYC).", "Together these used 8.9 vCPU-minutes."]}}